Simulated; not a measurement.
{"material": "amorphous SiO₂/largely crystalline HfO₂ with an oxide layer of 75% Sm and 25% Al", "family": "dipole layers between amorphous silica and largely crystalline hafnia", "design": {"dopant": "Sm", "codopant": "Al", "share": 25}, "added_cations_1e14_per_cm2": {"Al": 1.81, "Sm": 5.44}, "method": "Learned potentials made this structure. NEP89 quenched the two films, and PET-MAD relaxed them, and then, with every mass set to 25 u, melted the middle of the stack at 5000 K, held it at 3200 K for 4.5 ps, cooled it to 1400 K in 9 ps and then to 100 K, and relaxed it. r²SCAN in our DFT code at 500 eV (PAW, Γ point, dipole correction) then relaxed it for up to 12 steps, towards 0.12 eV/Å. Atoms tagged 0 stayed where the potentials put them, and those tagged 2 moved as one body. The undoped stacks' and crystalline oxides' values were calculated beforehand in our DFT code, with the same PAW files. A threshold shift is the vacuum step of a blank, which is the same stack with a layer of HfO₂, less this stack's. The learned potential is poor for open 4f shells, so it melted Y in place of Sm, and only the DFT relaxation tells the two apart. There Sm is trivalent, with its 4f electrons held in the core, so their levels are left out of the gap.", "check_against_measurements": "This method missed its check: for six elements, differences between mean shifts were 0.32 V off, where 0.25 was allowed and predicting no change gives 0.44. That supports a large change's direction, and not its size. The other quantities are unchecked. Measured with Al alone, in other stacks: +40 mV for each 10¹⁴/cm² (Suarez-Segovia et al., IEEE Electron Device Letters), and +0.12 V for 0.56 nm of its oxide (Zheng et al., IEEE Transactions on Electron Devices, 2022). No measured shift was compared for Sm.", "limits": "There is no silicon channel, gate metal or fixed charge, and the layer was put at the interface by hand. The potentials have no explicit long-range electrostatics. PET-MAD's energies favour large dipoles more than r²SCAN's do, so it probably exaggerates differences between layers. The slab's free faces can set its gap. The melt's height is fixed by an assumed volume for each oxide, which the added thickness mostly repeats.", "note": "This is one small glass. Its step scatters from glass to glass by 0.6 to 1.2 V, depending on the layer, so only the mean of many is a prediction. A state's shares are as our DFT code divides it among the atoms, and another division would give other shares.", "caution": "Some of these results are doubtful; see the notes after them.", "zero_of_the_shifts": "The blank only adds HfO₂ to HfO₂, which should shift nothing, yet its vacuum step lies 0.26 ± 0.05 V from that of the stack with no layer, for an unknown cause. So the zero of these shifts is unsure by about that much, and those from the blank were mostly more negative than the measured ones.", "threshold_shift_of_all_cells_V": {"mean": -0.41, "standard_error": 0.08, "cells": 128, "mean_from_the_stack_with_no_layer": -0.145}, "r2SCAN": {"vacuum_step_hafnia_less_silica_eV": -1.147, "slab_gap_eV": 4.151, "highest_filled_state_shares": {"Si": 0.0, "O": 0.96, "Hf": 0.04, "Sm": 0.0, "Al": 0.0}, "lowest_empty_state_shares": {"Si": 0.0, "O": 0.4, "Hf": 0.57, "Sm": 0.01, "Al": 0.01}, "threshold_shift_V": -0.272, "largest_force_left_eV_per_angstrom": 0.077, "dopants": {"Al": {"effective_coordination_number": 3.91, "oxygen_bond_angstrom": 1.787, "share_of_its_oxygens_on_Si": 0.0, "share_of_its_oxygens_on_Hf": 0.75}, "Sm": {"effective_coordination_number": 5.54, "oxygen_bond_angstrom": 2.35, "share_of_its_oxygens_on_Si": 0.26, "share_of_its_oxygens_on_Hf": 0.65}}, "Si_O_Si_bridges": 44, "oxygens_on_one_Si": 8, "O_O_bonds": 0}, "structure_from_the_learned_potentials": {"cell_angstrom": [10.5, 10.5, 29.0], "elements": "Si O O Si Si Si Si O O Si Si O Si O O O O O O Si O O Si O O O O Si O Si O Si O O O O O O Si O O O Si O Si O Si Si O Si O Si Si O O Si O O O O O O O Si O Si O O O O O O O O O Hf Hf Hf O O O Hf O Hf O Hf O Hf Hf Hf O O O Hf O O Hf Hf O O Hf Hf O O O Hf O O Hf O O Hf O O O O O Hf Hf O O Hf O O Hf O O Hf Hf O O O O O O O O O O O Hf O O O O Sm O O O Sm O Sm Al O O O Al Sm Sm O O O Sm O", "tags": "00011000001101010111011001100101111101110100111110001101111001001010101012121222221222212211211211212121112211121121212211221222211121121121112211111111111111111111", "positions_angstrom": [[0.76, 0.581, 5.794], [4.452, 4.374, 7.96], [8.65, 3.185, 6.683], [4.272, 3.322, 11.798], [9.771, 4.807, 10.404], [4.683, 7.5, 6.494], [5.706, 1.906, 5.887], [0.191, 9.733, 6.501], [2.17, 0.05, 5.142], [8.631, 1.666, 6.094], [6.121, 6.843, 10.451], [4.596, 6.594, 10.019], [9.533, 9.768, 7.643], [7.499, 3.997, 13.379], [4.379, 6.017, 5.881], [0.348, 4.139, 11.454], [1.183, 1.844, 6.719], [1.49, 0.375, 10.868], [8.308, 4.327, 10.915], [8.081, 10.159, 12.604], [5.341, 3.475, 5.622], [5.83, 10.281, 9.258], [7.037, 4.31, 11.865], [3.704, 10.429, 7.397], [3.813, 7.754, 7.849], [3.741, 1.362, 15.802], [10.293, 6.37, 10.271], [9.352, 4.511, 7.287], [2.787, 3.875, 5.983], [0.541, 5.115, 12.793], [4.206, 8.718, 5.503], [7.666, 3.467, 14.904], [10.218, 9.901, 9.131], [7.846, 4.886, 15.748], [7.754, 8.655, 13.166], [6.601, 0.11, 11.934], [7.197, 1.58, 5.344], [6.088, 8.324, 11.105], [3.208, 4.329, 9.022], [6.481, 5.871, 11.712], [8.646, 0.603, 7.336], [3.597, 4.047, 10.525], [1.56, 3.396, 6.931], [2.054, 3.38, 8.476], [3.283, 7.072, 9.206], [10.217, 3.197, 18.149], [0.969, 7.239, 11.014], [3.079, 0.736, 10.887], [2.202, 7.859, 10.106], [7.62, 7.162, 7.642], [9.89, 1.242, 5.101], [4.726, 0.668, 8.427], [5.67, 9.858, 10.816], [3.462, 1.884, 11.97], [8.622, 8.436, 7.639], [0.075, 10.023, 10.718], [7.127, 6.807, 9.176], [3.697, 1.34, 9.486], [5.88, 3.259, 11.43], [9.582, 4.357, 8.883], [0.354, 4.46, 6.652], [0.278, 8.614, 11.493], [4.675, 0.869, 5.167], [4.265, 4.461, 6.336], [9.231, 0.045, 11.499], [3.661, 10.243, 5.772], [2.457, 5.749, 8.853], [8.454, 5.859, 7.058], [1.53, 6.341, 12.255], [5.608, 1.663, 7.504], [6.299, 2.723, 15.288], [6.298, 7.531, 6.755], [2.48, 5.985, 19.838], [6.563, 1.603, 23.897], [0.919, 8.236, 17.638], [5.125, 1.602, 22.371], [1.051, 9.678, 19.049], [10.381, 5.098, 22.367], [6.237, 10.351, 22.084], [9.008, 5.096, 23.835], [3.712, 6.858, 21.892], [10.375, 1.602, 22.368], [6.446, 6.878, 18.441], [5.123, 8.603, 22.377], [3.71, 10.355, 21.889], [7.71, 10.35, 23.469], [8.97, 3.342, 21.884], [2.602, 6.659, 16.457], [7.713, 6.85, 23.469], [7.714, 3.347, 23.467], [8.397, 0.488, 13.942], [8.78, 8.888, 16.168], [3.752, 8.607, 23.849], [9.198, 3.423, 19.809], [7.63, 4.73, 19.598], [8.963, 6.852, 21.884], [0.778, 6.535, 19.272], [4.068, 10.402, 19.682], [1.311, 8.602, 23.896], [10.196, 5.18, 20.253], [2.46, 6.852, 23.474], [5.602, 1.342, 16.564], [6.246, 3.35, 22.076], [10.257, 0.415, 17.842], [0.627, 0.001, 15.168], [5.92, 3.366, 19.654], [0.997, 3.35, 22.076], [6.569, 5.098, 23.897], [8.533, 0.399, 19.184], [0.027, 8.406, 20.192], [1.415, 2.67, 16.366], [2.462, 3.35, 23.47], [5.096, 5.138, 20.24], [7.912, 8.995, 19.24], [0.99, 6.852, 22.083], [1.218, 5.616, 17.497], [0.988, 10.353, 22.083], [7.98, 6.858, 19.669], [2.458, 10.353, 23.473], [9.004, 8.602, 23.839], [2.206, 0.897, 18.79], [2.622, 10.248, 15.183], [3.753, 1.602, 23.845], [3.719, 3.348, 21.888], [4.194, 6.898, 19.732], [6.238, 6.853, 22.085], [1.317, 5.099, 23.896], [10.374, 8.603, 22.369], [5.13, 5.099, 22.372], [3.571, 9.925, 13.608], [6.269, 7.306, 15.448], [5.139, 10.411, 18.038], [8.96, 10.353, 21.882], [8.986, 2.608, 15.376], [4.975, 1.652, 20.252], [6.564, 8.601, 23.899], [9.269, 6.773, 18.216], [5.101, 8.678, 20.281], [1.311, 1.605, 23.898], [7.58, 2.116, 19.606], [9.268, 0.447, 15.692], [10.214, 6.619, 15.561], [3.757, 5.101, 23.841], [9.004, 1.597, 23.842], [1.113, 4.373, 14.129], [5.745, 5.487, 16.682], [9.593, 5.753, 13.061], [5.483, 3.263, 17.761], [2.754, 8.81, 19.447], [2.98, 3.351, 14.856], [4.079, 9.954, 11.111], [5.434, 8.839, 13.961], [9.92, 7.73, 16.837], [3.105, 8.427, 15.732], [4.057, 6.766, 17.733], [5.933, 10.146, 15.5], [0.951, 1.912, 17.871], [6.682, 8.865, 17.207], [10.363, 4.341, 16.14], [3.712, 5.217, 15.714], [4.077, 4.047, 13.181], [10.069, 1.478, 20.194], [8.384, 6.869, 14.345], [7.697, 0.624, 17.294]]}, "structure_after_r2SCAN": {"cell_angstrom": [10.5, 10.5, 29.0], "elements": "Si O O Si Si Si Si O O Si Si O Si O O O O O O Si O O Si O O O O Si O Si O Si O O O O O O Si O O O Si O Si O Si Si O Si O Si Si O O Si O O O O O O O Si O Si O O O O O O O O O Hf Hf Hf O O O Hf O Hf O Hf O Hf Hf Hf O O O Hf O O Hf Hf O O Hf Hf O O O Hf O O Hf O O Hf O O O O O Hf Hf O O Hf O O Hf O O Hf Hf O O O O O O O O O O O Hf O O O O Sm O O O Sm O Sm Al O O O Al Sm Sm O O O Sm O", "tags": "00011000001101010111011001100101111101110100111110001101111001001010101012121222221222212211211211212121112211121121212211221222211121121121112211111111111111111111", "positions_angstrom": [[0.76, 0.581, 5.794], [4.452, 4.374, 7.96], [8.65, 3.185, 6.683], [4.292, 3.526, 11.775], [9.724, 4.933, 10.374], [4.683, 7.5, 6.494], [5.706, 1.906, 5.887], [0.191, 9.733, 6.501], [2.17, 0.05, 5.142], [8.631, 1.666, 6.094], [6.102, 7.04, 10.457], [4.524, 6.908, 10.15], [9.533, 9.768, 7.643], [7.452, 4.262, 13.384], [4.379, 6.017, 5.881], [0.265, 4.358, 11.502], [1.183, 1.844, 6.719], [1.592, 0.433, 10.887], [8.264, 4.52, 10.905], [8.151, 10.678, 12.551], [5.341, 3.475, 5.622], [5.799, 10.245, 9.22], [7.004, 4.53, 11.869], [3.704, 10.429, 7.397], [3.813, 7.754, 7.849], [3.71, 1.965, 16.03], [10.194, 6.51, 10.199], [9.352, 4.511, 7.287], [2.787, 3.875, 5.983], [0.48, 5.382, 12.797], [4.206, 8.718, 5.503], [7.527, 4.075, 14.972], [10.228, 9.997, 9.119], [7.811, 5.538, 15.687], [7.787, 9.232, 13.168], [6.726, 0.5, 11.723], [7.197, 1.58, 5.344], [6.303, 8.518, 11.089], [3.188, 4.38, 8.992], [6.434, 6.059, 11.701], [8.646, 0.603, 7.336], [3.622, 4.21, 10.488], [1.56, 3.396, 6.931], [2.054, 3.38, 8.476], [3.233, 7.166, 9.216], [10.182, 3.932, 18.22], [0.861, 7.414, 10.919], [3.169, 0.836, 10.996], [2.076, 8.0, 9.975], [7.62, 7.162, 7.642], [9.89, 1.242, 5.101], [4.726, 0.668, 8.427], [5.803, 10.017, 10.816], [3.512, 2.103, 11.92], [8.622, 8.436, 7.639], [0.115, 10.208, 10.694], [7.06, 6.841, 9.156], [3.749, 1.312, 9.533], [5.896, 3.434, 11.431], [9.582, 4.357, 8.883], [0.354, 4.46, 6.652], [0.172, 8.771, 11.446], [4.675, 0.869, 5.167], [4.265, 4.461, 6.336], [9.377, 0.412, 11.487], [3.661, 10.243, 5.772], [2.458, 5.81, 8.858], [8.454, 5.859, 7.058], [1.454, 6.568, 12.17], [5.608, 1.663, 7.504], [6.065, 3.591, 15.457], [6.298, 7.531, 6.755], [2.44, 6.706, 19.918], [6.493, 2.396, 23.972], [0.936, 8.958, 17.642], [5.054, 2.395, 22.446], [1.003, 10.364, 19.097], [10.31, 5.89, 22.442], [6.167, 11.144, 22.159], [8.937, 5.889, 23.91], [3.641, 7.65, 21.966], [10.305, 2.394, 22.443], [6.375, 7.584, 18.599], [5.052, 9.396, 22.452], [3.639, 11.148, 21.964], [7.64, 11.143, 23.544], [8.899, 4.135, 21.958], [2.529, 7.424, 16.489], [7.643, 7.642, 23.544], [7.643, 4.14, 23.542], [8.403, 1.11, 13.842], [8.709, 9.536, 16.203], [3.681, 9.4, 23.924], [9.141, 4.176, 19.872], [7.573, 5.464, 19.647], [8.893, 7.645, 21.959], [0.76, 7.232, 19.301], [3.981, 11.167, 19.782], [1.241, 9.395, 23.971], [10.097, 5.972, 20.31], [2.39, 7.645, 23.548], [5.574, 2.039, 16.717], [6.176, 4.143, 22.151], [10.172, 1.104, 17.958], [0.462, 0.599, 15.298], [5.863, 4.124, 19.769], [0.926, 4.142, 22.151], [6.498, 5.891, 23.972], [8.479, 1.129, 19.293], [-0.032, 9.133, 20.238], [1.338, 3.195, 16.418], [2.392, 4.142, 23.545], [5.036, 5.902, 20.323], [7.877, 9.711, 19.371], [0.919, 7.644, 22.158], [1.208, 6.31, 17.552], [0.917, 11.146, 22.158], [7.991, 7.601, 19.739], [2.388, 11.146, 23.548], [8.933, 9.394, 23.914], [2.126, 1.6, 18.904], [2.448, 10.983, 15.386], [3.683, 2.395, 23.92], [3.648, 4.141, 21.962], [4.147, 7.668, 19.796], [6.168, 7.645, 22.16], [1.246, 5.892, 23.971], [10.304, 9.395, 22.444], [5.059, 5.892, 22.447], [3.246, 10.824, 13.728], [6.192, 7.993, 15.496], [5.058, 11.144, 18.142], [8.889, 11.145, 21.957], [8.775, 3.169, 15.518], [4.913, 2.404, 20.343], [6.493, 9.394, 23.974], [9.226, 7.522, 18.213], [5.036, 9.464, 20.36], [1.24, 2.398, 23.972], [7.524, 2.861, 19.671], [9.106, 1.063, 15.689], [10.354, 7.375, 15.558], [3.686, 5.893, 23.916], [8.933, 2.389, 23.917], [1.131, 4.719, 14.124], [5.688, 6.143, 16.761], [9.569, 6.016, 13.218], [5.373, 3.943, 17.909], [2.705, 9.523, 19.527], [3.099, 3.957, 14.973], [4.256, 10.112, 11.377], [5.152, 9.561, 14.047], [9.924, 8.444, 16.844], [3.18, 9.16, 15.704], [3.965, 7.543, 17.788], [5.925, 10.93, 15.513], [0.85, 2.59, 17.977], [6.588, 9.535, 17.305], [10.336, 4.97, 16.099], [3.626, 6.001, 15.707], [4.087, 4.351, 13.1], [10.008, 2.264, 20.278], [8.397, 7.49, 14.346], [7.614, 1.299, 17.394]]}, "notes_on_the_results": {"known_limit": "Where our DFT code holds a lanthanide's 4f shell in the core, it uses pslibrary's PAW files with an added f projector. That projector was set by agreement with VASP, so a repeat in VASP isn't wholly independent. "}, "run_times": ["melt and quench of 2 cells with the learned potential PET-MAD, 64 runs (164 atoms): 2,030 to 4,439 s each on 4 vCPUs (AMD EPYC, Intel Xeon).", "r²SCAN relaxation in our DFT code, 128 runs (164 atoms): 111 to 1,265 s each on 16 vCPUs (AMD EPYC, Intel Xeon).", "HSE06 single point in our DFT code, 4 runs (164 atoms): 467 to 897 s each on 16 vCPUs (AMD EPYC, Intel Xeon)."]}